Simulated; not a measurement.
{"formula": "CaMg7Si8O24", "space_group": "P1", "property": "Bader charges", "method": {"name": "r²SCAN, with Bader's analysis of the density", "program": "our DFT code", "known_error": "In our tests on over 100 crystals, our DFT code's and VASP's mean charges of an element differed by 0.01 e in the median, and by about 0.3 e at most, in perchlorates, where our DFT code's match a calculation with all the electrons."}, "notes": ["Sites are numbered by element in the order of the structure's list, and are given only where an element's atoms differ by 0.05 e or more.", "A Bader charge is not an oxidation state: in a salt it's usually smaller, and in an alloy it also counts how the atoms share the space.", "Our own script averages the atoms' charges, and gives any maximum of the density on a bond between two like atoms of a non-metal or metalloid to those atoms.", "The remaining notes are on the crystal's structure and ground state.", "The gap in r²SCAN is typically 20 to 30% too narrow, by our tests."], "values": {"mean_charges_e": {"Ca": 1.61, "Mg": 1.77, "Si": 3.32, "O": -1.69}, "charges_of_unlike_sites_e": {"O1": -1.71, "O2": -1.71, "O3": -1.68, "O4": -1.67, "O5": -1.68, "O6": -1.68, "O7": -1.7, "O8": -1.7, "O9": -1.65, "O10": -1.7, "O11": -1.71, "O12": -1.71, "O13": -1.7, "O14": -1.7, "O15": -1.68, "O16": -1.64, "O17": -1.7, "O18": -1.68, "O19": -1.71, "O20": -1.68, "O21": -1.67, "O22": -1.7, "O23": -1.71, "O24": -1.69}, "mean_basin_volumes_Å3": {"Ca": 11.2, "Mg": 4.8, "Si": 2.8, "O": 15.0}}, "structure": {"cell": {"a": 5.233, "b": 8.861, "c": 9.451, "alpha": 89.68, "beta": 76.83, "gamma": 89.92}, "sites": [["Ca", "1a", -0.0006, 0.0016, -0.0025], ["Mg", "1a", 0.4361, 0.4761, 0.5145], ["Mg", "1a", 0.4447, 0.1156, 0.5124], ["Mg", "1a", 0.4901, 0.8053, 0.0118], ["Mg", "1a", 0.4939, 0.4549, 0.0145], ["Mg", "1a", 0.9409, 0.9511, 0.5115], ["Mg", "1a", 0.943, 0.3112, 0.5122], ["Mg", "1a", 0.9936, 0.6188, 0.0101], ["Si", "1a", 0.1603, 0.3033, 0.81], ["Si", "1a", 0.2168, 0.6239, 0.3068], ["Si", "1a", 0.2393, 0.1243, 0.2232], ["Si", "1a", 0.2845, 0.7949, 0.7095], ["Si", "1a", 0.6565, 0.1192, 0.8031], ["Si", "1a", 0.7166, 0.8035, 0.3048], ["Si", "1a", 0.7339, 0.3099, 0.221], ["Si", "1a", 0.782, 0.6218, 0.7103], ["O", "1a", 0.1035, 0.6594, 0.6563], ["O", "1a", 0.164, 0.1251, 0.3983], ["O", "1a", 0.1725, 0.4632, 0.3845], ["O", "1a", 0.2143, 0.792, 0.8852], ["O", "1a", 0.2147, 0.4477, 0.8981], ["O", "1a", 0.2169, 0.9459, 0.6309], ["O", "1a", 0.2245, 0.308, 0.6347], ["O", "1a", 0.2786, 0.6239, 0.1312], ["O", "1a", 0.2827, 0.9639, 0.1473], ["O", "1a", 0.3464, 0.17, 0.8596], ["O", "1a", 0.4705, 0.6863, 0.3697], ["O", "1a", 0.4909, 0.2362, 0.1569], ["O", "1a", 0.6043, 0.757, 0.6538], ["O", "1a", 0.6582, 0.3071, 0.396], ["O", "1a", 0.6757, 0.9645, 0.3821], ["O", "1a", 0.6894, 0.9613, 0.8757], ["O", "1a", 0.711, 0.6171, 0.8868], ["O", "1a", 0.7145, 0.4734, 0.631], ["O", "1a", 0.7303, 0.1243, 0.6279], ["O", "1a", 0.7636, 0.4683, 0.1392], ["O", "1a", 0.7765, 0.7982, 0.1299], ["O", "1a", 0.852, 0.2402, 0.8656], ["O", "1a", 0.9718, 0.7416, 0.3679], ["O", "1a", 0.9939, 0.2027, 0.1638]], "relaxed_in": "r²SCAN", "starting_structure": "a calculated one from the Materials Project"}, "ground_state": {"method": "r²SCAN", "program": "our DFT code", "energy_above_hull_meV_per_atom": 11, "magnetic_order": "none"}, "run_times": {"this_property": ["Our DFT code, r²SCAN single point with Bader charges (40 atoms, 96 k-points): 47 s on 16 vCPUs (AMD EPYC)."]}}